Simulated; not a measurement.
{"formula": "V0.5W0.5B", "space_group": "Cmcm", "property": "random alloy", "of": {"alloy": "V1-xWxB", "x": 0.5}, "method": {"name": "r²SCAN on a special quasirandom cell of 60 atoms, at 0 K and without the entropy of mixing", "program": "The DFT code, and icet 4.0 for the arrangement", "known_error": "We have no test on such alloys, and in our tests on eight alloys of two metals, the mixing energy missed the measured or fitted one by 17 meV per atom on average, and by 48 in Cu–Au."}, "notes": ["Neither end member was found to have moments, and the cell was calculated without spin.", "The distances are means over each shared site's 7 nearest atoms.", "The formation energy is relative to bcc V, bcc W and α-rhombohedral B."], "values": {"mixing_energy_meV_per_atom": -43.3, "interaction_parameter_eV_per_shared_site": -0.346, "formation_energy_eV_per_atom": -0.684, "density_g_per_cm3": 10.98, "volume_Å3_per_atom": 9.69, "volume_above_vegards_law_percent": 0.5, "mean_nearest_neighbour_distances_Å": {"V–B": 2.29, "W–B": 2.32}}, "structure": {"cell": {"a": 3.111, "b": 8.228, "c": 3.029}, "sites": [[{"V": 0.5, "W": 0.5}, "4c", 0, 0.1458, 0.25], ["B", "4c", 0, 0.4377, 0.25]], "relaxed_in": "r²SCAN", "starting_structure": "one between the relaxed VB and WB, both begun in the structure of VB, which is a measured one from the Crystallography Open Database"}, "ground_state": {"method": "r²SCAN", "program": "dft", "energy_above_hull_meV_per_atom": 15}, "notes_on_the_results": {"notes": ["Among measured and predicted phases the hull is of VWB2 (Amm2), and lies 58 meV per atom below the end members in this structure, from which the mixing energy is taken.", "The mixing energy takes the end members on the cell's own k-points, and would be −43.0 meV per atom with them on their usual meshes. In our tests on small cells of metals, the k-points left errors of up to 4 meV per atom in the mixing energy.", "The structure is the supercell's average, in VB's symmetry, and the atoms lie up to 0.09 Å from its sites. A learned potential took the relaxation's first steps, and DFT finished it.", "The crystal lies 15 meV per atom above another structure of this formula, one built by analogy with a form of NbWB₂, in space group Amm2. That structure has a formation energy of −0.699 eV per atom and 9.7 Å³ per atom, and is listed with 4 atoms in its primitive cell. On its own mesh of k-points, that structure's gap is zero in r²SCAN."]}, "run_times": {"this_property": ["r²SCAN single point, 14 runs: from 5 s (4 atoms, 864 k-points, light settings) to 9 s (4 atoms, 864 k-points, spin-polarised, light settings) on 4 vCPUs (AMD EPYC), summing to 93 s.", "r²SCAN single point, 4 runs: from 6 s (8 atoms, 486 k-points, spin-polarised, light settings) to 2.9 min (60 atoms, 180 k-points) on 16 vCPUs (AMD EPYC), summing to 3.4 min.", "r²SCAN relaxation, 2 runs (4 atoms): 9 s (1,056 k-points, 6 steps) and 15 s (864 k-points, 5 steps) on 4 vCPUs (AMD EPYC).", "r²SCAN relaxation, 3 runs: from 10 s (4 atoms, 5,760 k-points, 5 steps) to 1.9 min (60 atoms, 80 k-points, 5 steps) on 16 vCPUs (AMD EPYC), summing to 2.3 min.", "r²SCAN single point with band energies, 2 runs (4 atoms): 9 s (1,200 k-points, bands at 876 k-points) and 18 s (1,080 k-points, bands at 775 k-points) on 4 vCPUs (AMD EPYC).", "The learned potential PET-MAD, first guess at the structure, which DFT may not use (4 atoms): 12 s on 4 vCPUs (AMD EPYC).", "The learned potential PET-MAD, relaxations of the shaken end members, with the choice of their supercell (60 atoms): 25 s on 4 vCPUs (AMD EPYC).", "icet and the learned potential PET-MAD, search for a special quasirandom structure, and its relaxation to start DFT from (60 atoms): 25 s on 4 vCPUs (Intel Xeon).", "Together these used 1.7 vCPU-hours.", "Its runs, timed or not, include those on its pure end members."]}}